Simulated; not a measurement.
{"property": "migration barrier of a dopant or an impurity", "host": "Y2O3", "host_structure": "bixbyite", "guest": "Au", "defect": "interstitial Au", "charge": 1, "unpaired_electrons": 0, "choice_of_charge": "A rough first look in r²SCAN tried the charges +3, +1 and −1. This one was taken as the lowest of those over part of the gap. It needn't be the stable one at a given Fermi level.", "definition": "The highest point of the lowest path that was found on which the guest can travel without end in at least one direction, counted from the defect's lowest form (a form is a relaxed local minimum), at a fixed charge and spin. As for diffusion in equilibrium, the path needn't pass through that form, though a guest that starts there has to get out of it first. The guest may take a host atom's site while that atom stays beside it (within 3.3 Å for the lowest form, unless the path has a lower one, and about 4.7 Å on the way, or 0.3 Å more in the larger cell). It leaves out the energy to form the defect, and any trapping at others.", "method": "Plane-wave PAW DFT in our DFT code, on the host's r²SCAN lattice, with the supercell fixed and all atoms free. Forms were relaxed from many starts and joined by climbing-image elastic bands, in r²SCAN at 420 eV, in 80 sites with one mean-value k-point. The search then went on from its low forms and hops in 320 sites with the Γ point. In all it took 106 relaxations and 45 bands in r²SCAN. r²SCAN's barrier is from single points on the deciding structures, at 520 eV with one mean-value k-point. HSE06's adds to each of those the change from r²SCAN to HSE06 in the 80-site cell, where both relaxed the forms and the bands. HSE06 had no search of its own. The barrier has no spin polarisation. Single points at 420 eV, with the searches' k-points, then tested the lowest form and the highest saddle against r²SCAN's triplet and, if that lay under 2.5 eV above, against a start with opposite spins. Warnings about magnetism can come from those. A charged cell has a uniform background, and no correction, which would nearly cancel in a barrier. There is no zero-point, thermal, spin–orbit or added dispersion term.", "known_errors": "Against measured barriers of interstitials, r²SCAN missed 13 in covalent semiconductors, mostly silicon, by 0.11 eV on average (at worst 0.75 too low); 5 of H, Li and He in TiO₂, SnO₂ and In₂O₃ by 0.42 eV on average (at worst 1.15 too low); and 10 loosely measured ones, most in nitrides, by 0.43 eV on average (at worst 1.15 too low). HSE06 did about as well. None was of a halogen or in HfO₂, ZrO₂ or Al₂O₃, and a measured barrier can include trapping or be along a harder direction. The search can miss a lower form or path. A second one, with other random starts and twice the effort, moved 3 of 97 barriers by over 0.1 eV. VASP, on the same structures, came within 0.02 eV of 18 r²SCAN barriers of closed-shell defects in hosts with a gap, on average, and 0.11 at worst.", "migration_barrier_eV": {"r2SCAN": 0.69, "HSE06": 0.7}, "r2SCAN_barrier_is_for_travel": "in all three dimensions", "directions": {"about": "These are r²SCAN's as relaxed, and those by extent count from form A. Directions and planes are in the conventional cell, and stand for their equivalents, which together may span more dimensions than one path does. All but the lowest had a lighter search, and so are upper bounds.", "r2SCAN_barriers_by_extent_of_travel_eV": {"in all three dimensions": 0.69}}, "path": {"about": "Structures and energies here are r²SCAN's as relaxed, before the final single points, and energies count from form A. A letter stands for all of a form's copies by symmetry, and a hop may be taken either way. Up to five of the lowest forms are listed, with those on the path. Other atoms than those named may lie well off their sites.", "forms": {"A": {"r2SCAN_energy_eV": 0.0, "is": "Au between the sites. Nearest to the guest are 2 O at 2.01 to 2.05 Å and 1 O at 2.46 Å."}, "B": {"r2SCAN_energy_eV": 0.18, "is": "Au between the sites. Nearest to the guest are 2 O at 1.95 Å."}, "C": {"r2SCAN_energy_eV": 0.25, "is": "Au between the sites. Nearest to the guest are 2 O at 2.00 to 2.07 Å and 1 O at 2.40 Å."}, "D": {"r2SCAN_energy_eV": 0.38, "is": "Au between the sites. Nearest to the guest are 3 O at 2.21 Å and 3 Y at 2.68 Å."}, "E": {"r2SCAN_energy_eV": 0.68, "is": "Au between the sites. Nearest to the guest are 6 O at 2.38 to 2.60 Å and 4 Y at 2.64 to 2.75 Å."}}, "hops": [{"hop": 1, "between": ["A", "B"], "largest_moves": "Au by 1.1 Å", "r2SCAN_energies_along_it_eV": [0.0, 0.2, 0.52, 0.3, 0.18]}, {"hop": 2, "between": ["A", "A"], "largest_moves": "Au by 1.8 Å", "r2SCAN_energies_along_it_eV": [0.0, 0.34, 0.68, 0.69, 0.4, 0.0], "is_the_highest": true}], "a_sequence_of_hops_that_repeats": [1, 1, 2], "at_the_highest_saddle": "Nearest to the guest are 4 O at 2.29 to 2.46 Å, 4 Y at 2.62 to 2.86 Å and 2 O at 2.68 to 2.74 Å."}, "r2SCAN_as_relaxed_by_sites_in_the_supercell_eV": {"80": 0.67, "320": 0.69, "80, for the larger cell's form and saddle": 0.67}, "structures": {"about": "The cells are the host's r²SCAN ones. The atoms are those within 4.5 Å of the guest, in Å from it, as r²SCAN relaxed them. The saddle needn't lie beside the lowest form.", "space_group": "Ia-3 (206)", "conventional_cell_ang": [[10.609, 0.0, 0.0], [0.0, 10.609, 0.0], [0.0, 0.0, 10.609]], "supercell_ang": [[-10.609, 10.609, 10.609], [10.609, -10.609, 10.609], [10.609, 10.609, -10.609]], "lowest_form": ["Au 0.00 0.00 0.00", "O -1.67 1.12 0.06", "O 1.24 -1.58 -0.36", "O 0.66 0.97 2.16", "Y -0.67 -0.85 -2.37", "O -1.79 -2.01 -0.77", "Y 2.40 -0.49 1.39", "Y -0.40 2.71 1.02", "Y -0.40 -2.84 0.92", "O 0.86 0.86 -2.83", "Y -3.13 -0.53 0.61", "O -1.90 -1.56 2.18", "O 1.00 -1.98 2.52", "O 3.43 0.54 -0.31", "O 0.96 3.35 -0.67", "Y -0.40 -0.49 3.58", "Y 2.52 2.10 -1.69", "O -2.03 0.61 -3.15", "Y -2.74 2.23 -1.69", "O 0.77 -2.03 -3.40", "Y 1.96 -3.21 -1.77", "O -1.89 3.86 -0.33", "O 0.66 -4.41 -0.26"], "highest_saddle": ["Au 0.00 0.00 0.00", "O 2.27 0.29 -0.17", "O -0.43 -2.28 -0.01", "O -0.20 0.32 2.43", "O 0.11 0.27 -2.45", "Y 1.40 -1.42 1.70", "O -2.68 -0.12 -0.04", "Y -1.65 -1.24 -1.77", "O -0.24 2.71 0.33", "Y 1.23 2.03 -1.38", "Y -1.93 1.57 1.41", "O 2.54 -2.67 0.33", "Y 1.12 -3.45 -1.29", "O 2.71 -0.08 2.79", "O 0.08 -2.59 2.94", "O -0.27 -2.64 -2.92", "Y 3.46 1.54 1.35", "O -2.80 0.32 -2.94", "O -0.33 3.17 -2.58", "Y 3.82 -1.15 -0.96", "O 2.65 3.17 -0.04", "Y -1.53 -1.14 3.68", "O -3.13 2.78 -0.11", "O -3.12 0.26 2.85", "O 2.61 -2.18 -2.55", "Y 1.14 -1.14 -3.94", "Y -1.20 -3.84 1.39", "Y 1.16 1.19 4.04", "Y -1.17 1.53 -3.95"]}, "warnings_in_any_run_including_those_set_aside": {"cutoff_below_recommended": "The cutoff of 420 eV is below the recommended 500 eV.", "neb_end_point": "The last end point is at least 0.155 eV higher than another geometry on the same side of the energy maximum, so the barrier from this end point is underestimated.", "lost_moment": "An atom or the cell lost its initial magnetic moment."}, "run_times": ["a first look at one charge, with several r²SCAN relaxations side by side, in our DFT code (81 atoms): 313 s on 16 vCPUs (AMD EPYC).", "a stretch of the search, which is many r²SCAN relaxations and elastic bands, in our DFT code, 2 runs (81 to 321 atoms): 4,390 to 4,462 s each on 16 vCPUs (AMD EPYC).", "r²SCAN single point, in our DFT code, 2 runs (81 atoms): 18 to 19 s each on 16 vCPUs (AMD EPYC).", "r²SCAN single point, at the higher cutoff and on the finer mesh, in our DFT code, 5 runs (321 atoms): 154 to 202 s each on 16 vCPUs (AMD EPYC).", "relaxations in r²SCAN and then in HSE06, in our DFT code, 2 runs (81 atoms): 88 to 104 s each on 16 vCPUs (AMD EPYC).", "elastic bands in r²SCAN and then in HSE06, with their ends' relaxations, in our DFT code, 3 runs (81 atoms): 279 to 432 s each on 16 vCPUs (AMD EPYC).", "HSE06 single point, in our DFT code (81 atoms): 54 s on 16 vCPUs (AMD EPYC).", "r²SCAN single points that test a closed shell against spin-polarised states, in our DFT code (321 atoms): 559 s on 16 vCPUs (AMD EPYC).", "r²SCAN and HSE06 single points that test a closed shell against spin-polarised states, in our DFT code, 2 runs (81 atoms): 178 to 214 s each on 16 vCPUs (AMD EPYC)."]}